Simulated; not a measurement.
{"formula": "MgMnFeO4", "space_group": "P4_122", "property": "electric field gradients and quadrupole couplings", "method": {"name": "r²SCAN+U (U = 1.7 eV on Mn and 2.5 eV on Fe)", "program": "dft", "known_error": "In our tests on 74 crystals, none a known magnet or with a U, 83 quadrupole couplings lay typically 10% from the measured ones, but small ones can be far off, and in four salts with nearly degenerate d orbitals Fe's Mössbauer splittings were mostly 1.6 to 3 times too large."}, "notes": ["The gradients are for atoms at rest. Vzz is the tensor's principal value of largest size. A coupling is the size of eQVzz/h, for the isotope's tabulated quadrupole moment Q (Stone, IAEA, INDC(NDS)-0833, 2021). A site's number counts its element's sites in the structure's order.", "The gradients are those of the magnetic state, whose order, uneven filling of the orbitals or slight distortion can give a site a gradient or an asymmetry that the structure's symmetry forbids. Where it makes a site's atoms differ, the largest is given. An NQR line leaves out the hyperfine field of that order, which would split it.", "The remaining notes are on the crystal's structure and ground state.", "In our tests on oxides, the gap in r²SCAN with a U missed measured ones by 0.5 eV on average, and was about as often too wide as too narrow.", "r²SCAN+U can choose the wrong magnetic order, or give one to a crystal that really has none."], "caution": "Some of these results are doubtful; see the notes after them.", "structure": {"cell": {"a": 5.807, "c": 8.731}, "sites": [["Mg", "4a", 0, 0.2469, 0], ["Mn", "4b", 0.5, 0.2445, 0], ["Fe", "4c", 0.256, 0.256, 0.375], ["O", "8d", 0.013, 0.2607, 0.7546], ["O", "8d", 0.2614, 0.4807, 0.9971]], "relaxed_in": "r²SCAN+U (U = 1.7 eV on Mn and 2.5 eV on Fe)", "starting_structure": "a calculated one from the Open Quantum Materials Database"}, "values": {"sites": {"Mg": {"Vzz_1e21_V_per_m2": 1.33, "asymmetry": 0.42, "isotope": "25Mg", "quadrupole_coupling_size_MHz": 6.4, "highest_NQR_line_MHz": 1.86}, "Mn": {"Vzz_1e21_V_per_m2": -3.82, "asymmetry": 0.12, "Vzz_axis": "towards a neighbouring O", "isotope": "55Mn", "quadrupole_coupling_size_MHz": 30.5, "highest_NQR_line_MHz": 9.12}, "Fe": {"Vzz_1e21_V_per_m2": -0.45, "asymmetry": 0.44}, "O1": {"Vzz_1e21_V_per_m2": 4.98, "asymmetry": 0.82, "isotope": "17O", "quadrupole_coupling_size_MHz": 3.08, "highest_NQR_line_MHz": 0.84}, "O2": {"Vzz_1e21_V_per_m2": -4.61, "asymmetry": 0.86, "isotope": "17O", "quadrupole_coupling_size_MHz": 2.85, "highest_NQR_line_MHz": 0.772}}}, "ground_state": {"method": "r²SCAN+U", "program": "dft", "energy_above_hull_meV_per_atom": 6, "magnetic_order": "ferrimagnetic"}, "notes_on_the_results": {"notes": ["Among the atoms of Mn, Vzz lies along 4 different directions.", "By Löwdin's projections, Mn's d orbitals hold 5.04 electrons, and dxy + dx²−y² − (dxz + dyz)/2 − dz² is −0.40, with z along the axis of Vzz. These counts move charge from anions to cations, so they compare only between sites with like neighbours, and to about 0.03 electron. A positive imbalance makes Vzz more positive, but uneven p orbitals, which aren't counted, often outweigh it.", "Where the asymmetry is near 1, Vzz's sign and axis say little.", "The remaining notes are on the crystal's structure and ground state.", "The electrons with a U may settle in several states, and this is the lowest that a search found in this cell."]}, "run_times": {"this_property": ["r²SCAN+U single point with electric field gradients (28 atoms, 150 k-points, spin-polarised): 41 s on 16 vCPUs (AMD EPYC).", "r²SCAN+U single point (28 atoms, 150 k-points, spin-polarised): 92 s on 16 vCPUs (Intel Xeon).", "Together these used 35 vCPU-minutes."]}}